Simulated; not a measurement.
{"formula": "NaLiZnH4", "space_group": "Cmcm", "property": "refractive index and optical absorption", "method": {"name": "r²SCAN by independent particles, moved to HSE06's gap, without excitons, local fields, phonons or spin–orbit coupling", "program": "dft", "known_error": "In our tests on 54 crystals with direct gaps over 1.2 eV, it missed the refractive index measured below the gap by 3% on average, while Abbe numbers were about a quarter too high, and absorption near the edge was often only half the measured."}, "notes": ["The remaining notes are on the crystal's structure and ground state.", "The gap in r²SCAN is typically 20 to 30% too narrow, by our tests."], "values": {"refractive_index_at_long_wavelengths": 1.78, "electronic_permittivity": 3.18, "refractive_index_at_589_nm": 1.83, "refractive_index_at_589_nm_by_polarisation": {"along a": 1.84, "along b": 1.84, "along c": 1.82}, "birefringence_at_long_wavelengths": 0.018, "birefringence_at_589_nm": 0.022, "abbe_number": 22, "onset_of_direct_absorption_at_1_per_μm_eV": 5.12, "onset_above_band_gap_eV": 0.42, "onset_of_direct_absorption_at_10_per_μm_eV": 5.53, "direct_absorption_at_589_nm_per_μm": 0, "efficiency_of_an_ideal_solar_cell_0.5_μm_thick_by_direct_absorption_percent": 0.0}, "structure": {"cell": {"a": 5.812, "b": 8.837, "c": 6.234}, "sites": [["Na", "4a", 0, 0, 0], ["Li", "4c", 0, 0.3502, 0.25], ["Zn", "4c", 0, 0.6421, 0.25], ["H", "8f", 0, 0.2589, 0.5305], ["H", "8g", 0.2179, 0.5196, 0.25]], "relaxed_in": "r²SCAN", "starting_structure": "a calculated one from the Alexandria database"}, "ground_state": {"method": "r²SCAN", "program": "dft", "energy_above_hull_meV_per_atom": 22, "magnetic_order": "none"}, "notes_on_the_results": {"notes": ["Every transition is moved up by 0.59 eV, which makes the least direct gap 4.70 eV, as in HSE06. That is also its band gap.", "The transition across r²SCAN's least direct gap, at Γ, is forbidden or nearly so: its Kane energy 2|p|²/m is under 0.01 eV. The first transition at that point whose mean Kane energy is 1 eV or more lies 0.62 eV higher.", "Direct absorption that is under 1 per μm, but can still matter in a thick piece, begins at the least direct gap of 4.70 eV.", "Some polarisation reaches 1 per μm at 5.05 eV, and at 5.26 eV all of them do, a spread of 0.21 eV. By axis, it is first reached at 5.08 eV along a, 5.26 eV along b and 5.05 eV along c.", "Up to 12 eV, the mean ε₂, smoothed by 0.1 eV, has a peak of 8.1 at 6.4 eV.", "The onsets share the error of HSE06's gap. In our tests on crystals other than halides to which it gave 4 to 6 eV, HSE06 missed 14 measured band gaps by 0.4 eV on average, nearly always too narrow, and 28 edges of absorption by as much, either way."]}, "run_times": {"this_property": ["HSE06 single point with band energies (14 atoms, 45 k-points, bands at 3 k-points): 6 s on 16 vCPUs (AMD EPYC).", "r²SCAN single point with independent-particle optics (14 atoms, 128 k-points, 64-point k-mesh for the optics, 66 bands, k·p interpolation between the k-points): 41 s on 4 vCPUs (Intel Xeon).", "r²SCAN single point with independent-particle optics (14 atoms, 128 k-points, 1 k-point for the optics, 23 empty bands): 10 s on 4 vCPUs (Intel Xeon).", "Together these used 5.0 vCPU-minutes."]}}